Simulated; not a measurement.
{"formula": "MgBeSe2", "space_group": "I-42d", "property": "surface energy and band edges", "of": {"face": "(1 1 0)", "termination": "Se, with MgBe at 0.18 Å beneath it as cut"}, "method": {"name": "r²SCAN on a slab, with HSE06 for the band edges that are marked so", "program": "dft", "known_error": "In our tests on ten faces, ionisation energies were on average 0.4 eV off in HSE06 and 0.8 in r²SCAN, and up to 1.1 and 1.7 too low (MgO), and seven faces' affinities 0.3 and 0.4 eV off on average, and up to 0.9 and 1.2; the surface energy is untested."}, "notes": ["The cut breaks 4.7 Be–Se (2.26 Å) and 4.7 Mg–Se (2.57 Å) bonds per nm², for the two new faces together.", "The slab is bare and stoichiometric. A learned potential (PET-OMat) chose its cut and starting positions, from which r²SCAN relaxed it, with its middle held. A reconstruction may have been missed.", "The remaining notes are on the crystal's structure and ground state.", "The gap in r²SCAN is typically 20 to 30% too narrow, by our tests."], "structure": {"cell": {"a": 5.644, "c": 10.715}, "sites": [["Mg", "4a", 0, 0, 0], ["Be", "4b", 0, 0, 0.5], ["Se", "8d", 0.2962, 0.25, 0.125]], "relaxed_in": "r²SCAN", "starting_structure": "a calculated one from the Alexandria database", "slab": {"atoms": 40, "thickness_A": 20.0, "surface_cell": {"a": 6.68, "b": 6.68, "gamma": 106.6}}}, "values": {"surface_energy_J_per_m2": 0.52, "ionisation_energy_eV": 6.22, "electron_affinity_eV": 2.96, "ionisation_energy_hse06_eV": 6.52, "electron_affinity_hse06_eV": 2.87, "gap_at_face_eV": 3.26, "tensile_surface_stress_averaged_over_directions_N_per_m": 0.4, "outer_atoms_move_out_from_slab_middle_A": {"Se": 0.08}}, "ground_state": {"method": "r²SCAN", "program": "dft", "energy_above_hull_meV_per_atom": 44, "magnetic_order": "none"}, "run_times": {"this_property": ["The learned potential PET-OMat, first guess at the structure, which DFT may not use (8 atoms): 10 s on 4 vCPUs (AMD EPYC).", "The learned potential PET-OMat, screening and relaxations of candidate slabs, 3 runs (at most 128 atoms): from 26 s (1 face) to 5.5 min (13 faces) on 16 vCPUs, summing to 7.1 min.", "r²SCAN relaxation in a fixed cell, 6 runs (cell with vacuum): from 15 s (24 atoms, 9 k-points, 4 steps) to 53 s (80 atoms, 6 k-points, 5 steps) on 16 vCPUs (AMD EPYC), summing to 3.4 min.", "r²SCAN single point, 5 runs (cell with vacuum): from 15 s (40 atoms, 9 k-points) to 57 s (80 atoms, 8 k-points) on 16 vCPUs (AMD EPYC), summing to 2.7 min.", "r²SCAN single point, 7 runs: from 8 s (8 atoms, 63 k-points) to 33 s (48 atoms, 3 k-points, cell with vacuum) on 4 vCPUs (AMD EPYC), summing to 2.4 min.", "r²SCAN single point with band energies, 3 runs (cell with vacuum): from 44 s (40 atoms, 9 k-points, bands at 20 k-points) to 2.8 min (80 atoms, 8 k-points, bands at 18 k-points) on 16 vCPUs (AMD EPYC), summing to 5.7 min.", "r²SCAN single point with band energies, 2 runs (8 atoms, bands at 1 k-point): 6 s (32 k-points) and 7 s (75 k-points) on 4 vCPUs (AMD EPYC).", "HSE06 single point with band energies (8 atoms, 32 k-points, bands at 1 k-point): 16 s on 16 vCPUs (AMD EPYC).", "HSE06 single point, 3 runs (cell with vacuum): from 24 s (24 atoms, 4 k-points) to 97 s (48 atoms, 3 k-points) on 16 vCPUs (AMD EPYC), summing to 3.2 min.", "Together these used 6.1 vCPU-hours.", "These runs were for 3 cuts of its faces together."]}}